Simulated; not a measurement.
{"material": "NbAl₃ on AlN(10-10)", "family": "contacts to nitride semiconductors", "design": {"semiconductor": "AlN", "face": "(10-10)", "contact": "NbAl3"}, "name": "NbAl₃ on AlN(10-10)", "semiconductor": "AlN", "semiconductor_face": "(10-10)", "contact": "NbAl3", "contact_structure": "D0₂₂", "contact_space_group": "I4/mmm", "spin": "none, so any magnetic order is left out", "terminating_element": null, "segregated_element": null, "method": "Periodic cells of alternating semiconductor and contact, each with two interfaces and its own orientation of the contact, which takes the strain. The learned potential PET-MAD chose each cell's endings and arrangement. Our DFT code then relaxed all but the semiconductor's middle in r²SCAN (PAW, 480 eV). A barrier joins r²SCAN's Fermi level to the bulk's HSE06 band edges through the electrostatic potential in that middle, with spin–orbit coupling in the valence edge. It and the interface energy are means of the cell's two interfaces. The interface energy is against the bulk semiconductor and the strained contact, whose strain energy is the learned potential's, at the chemical potentials given, which are in the middle of any range that is left free, and against the pure element for any added atoms. That with no reservoir has each cell at the potentials that favour it least, of those that the two crystals allow. A relaxation has settled once its forces are under 0.12 eV/Å and the next step promises under 0.03 eV, or once they are under 0.35 eV/Å and two steps have gained under 0.03 eV.", "check_against_measurements": {"summary": "This method failed its comparison with measurements on such contacts. Against published electron barriers of 13 contacts on GaN and AlN, it was 1.16 eV off (root mean square), though studies of n-type and p-type layers differ by more than that among themselves. Within one study, the difference between two contacts was 1.00 eV off, which is worse than the 0.42 eV of predicting none. AlGaN₂, BN, most compounds and interface energies are unchecked. That comparison came before the search was made to favour stoichiometric faces, and a rerun of most of its cases was still worse than predicting none. The calculated gaps of GaN and AlN are 3.15 and 5.61 eV, against a measured 3.43 (Liu et al., MRS Proceedings) and 6.02 (Physical Review B 82, 075208, 2010). So these values are this method's, and aren't known to be a real contact's.", "properties": {}}, "notes": ["with one cell, the barrier is that of the arrangement found, and another search could give a different one", "every interface is clean and at 0 K; the search lets the outer 3 to 4 Å of each crystal mix, which for a reactive metal can take up most or all of the contact, as that may be only 11 Å thick", "the search is short and can miss the lowest arrangement, and the barriers have no image lowering or band bending", "the k-mesh is shifted to leave out the zone's centre, so states at a band's very edge aren't sampled; a negative barrier means that the Fermi level lies in the band, and its size is rough", "VASP supplied the band edges' small steps from the k-mesh to the true extrema, and the spin–orbit shift", "in choosing the cells, any more or less N than a stoichiometric face has was priced at whichever end of the semiconductor's range of chemical potentials favours it least"], "electron_barrier_eV": 2.49, "hole_barrier_eV": 3.12, "hse06_band_gap_eV": 5.61, "interface_energy_J_per_m2": 2.22, "interface_energy_with_no_reservoir_J_per_m2": 2.56, "values_are": "means over the cells", "cells_without_a_result": 0, "barrier_standard_error_eV": 0.27, "barrier_standard_error_is": "from the 0.27 eV by which such a contact's cells usually scatter", "chemical_potentials_against_the_elements_eV": {"Al": -0.32, "N": -2.94, "Nb": -0.96}, "cells": [{"contact_face": "(110)", "contact_strains_percent": [4.2, -4.3], "area_angstrom2": 46.3, "formula": "Al84N54Nb8", "electron_barrier_eV": 2.49, "hole_barrier_eV": 3.12, "interface_energy_J_per_m2": 2.22, "k_mesh": [6, 4, 1], "largest_force_eV_per_angstrom": 0.11, "relaxation_settled": true, "thickest_mixed_layer_angstrom": 0.0, "contact_atoms": 38, "contact_atoms_over_3.6_angstrom_from_the_semiconductors": 24, "structure_from_the_learned_potential": {"lattice_angstrom": [[0.0, 4.974, 0.0], [-9.318, 0.0, 0.0], [0.783, -1.255, 37.872]], "species": ["Nb", "Al", "Nb", "Al", "Al", "Al", "Al", "Al", "Al", "Al", "N", "N", "Al", "Al", "N", "N", "Al", "N", "Al", "N", "Al", "Al", "N", "Al", "N", "N", "Al", "N", "N", "N", "Al", "Al", "Al", "Al", "N", "Al", "N", "Al", "N", "Al", "N", "Al", "N", "Al", "N", "Al", "N", "Al", "N", "Al", "N", "Al", "N", "Al", "N", "Al", "N", "Al", "N", "Al", "N", "Al", "N", "Al", "N", "Al", "N", "Al", "N", "Al", "N", "Al", "N", "Al", "N", "Al", "N", "Al", "N", "Al", "N", "Al", "N", "Al", "N", "Al", "N", "Al", "N", "Al", "N", "Al", "N", "Al", "Al", "Al", "N", "N", "N", "Al", "N", "N", "Al", "N", "Al", "Al", "N", "Al", "N", "Al", "N", "N", "Al", "Al", "N", "N", "Al", "Al", "Al", "Al", "Al", "Al", "Al", "Nb", "Al", "Nb", "Al", "Al", "Al", "Al", "Al", "Al", "Nb", "Nb", "Al", "Al", "Al", "Al", "Al", "Al", "Nb", "Nb", "Al", "Al", "Al", "Al"], "cartesian_positions_angstrom": [[-8.069, 3.223, -15.071], [-1.211, 2.152, -14.887], [-3.436, 0.767, -14.752], [-5.687, 4.4, -14.682], [-1.167, 4.757, -13.656], [-7.933, 0.544, -13.68], [-3.303, 3.055, -13.206], [-6.103, 2.295, -13.108], [-9.098, 2.666, -12.787], [-3.097, 5.015, -11.294], [-6.212, 3.047, -11.286], [-3.12, 3.124, -11.264], [-6.249, 4.947, -11.263], [-9.312, 4.991, -11.104], [-9.287, 3.09, -11.032], [-4.667, 0.602, -10.408], [-4.655, 2.5, -10.36], [-1.59, 0.626, -10.323], [-1.596, 2.513, -10.302], [-7.739, 0.584, -10.262], [-7.706, 2.469, -10.242], [-4.661, 4.977, -8.547], [-4.662, 3.078, -8.57], [-1.572, 4.983, -8.498], [-1.569, 3.09, -8.526], [-7.744, 3.077, -8.49], [-7.753, 4.965, -8.462], [-3.126, 0.601, -7.642], [-0.009, 0.595, -7.63], [-6.192, 0.595, -7.628], [-3.119, 2.5, -7.622], [-0.007, 2.495, -7.614], [-6.192, 2.491, -7.605], [-6.205, 0.011, -5.816], [-6.206, 3.087, -5.833], [-3.11, 0.015, -5.825], [-3.11, 3.088, -5.842], [-0.002, 0.012, -5.816], [-0.001, 3.088, -5.837], [-7.765, 2.501, -4.931], [-7.765, 0.602, -4.931], [-4.659, 2.501, -4.931], [-4.659, 0.602, -4.931], [-1.553, 2.501, -4.931], [-1.553, 0.602, -4.931], [-4.659, 0.014, -3.138], [-4.659, 3.089, -3.138], [-1.553, 0.014, -3.138], [-1.553, 3.089, -3.138], [-7.765, 0.014, -3.138], [-7.765, 3.089, -3.138], [-6.212, 2.501, -2.242], [-6.212, 0.602, -2.242], [-3.106, 2.501, -2.242], [-3.106, 0.602, -2.242], [0.0, 2.501, -2.242], [0.0, 0.602, -2.242], [-3.106, 0.014, -0.448], [-3.106, 3.089, -0.448], [0.0, 0.014, -0.448], [0.0, 3.089, -0.448], [-6.212, 0.014, -0.448], [-6.212, 3.089, -0.448], [-4.659, 2.501, 0.448], [-4.659, 0.602, 0.448], [-1.553, 2.501, 0.448], [-1.553, 0.602, 0.448], [-7.765, 2.501, 0.448], [-7.765, 0.602, 0.448], [-1.553, 0.014, 2.242], [-1.553, 3.089, 2.242], [-7.765, 0.014, 2.242], [-7.765, 3.089, 2.242], [-4.659, 0.014, 2.242], [-4.659, 3.089, 2.242], [-3.106, 2.501, 3.138], [-3.106, 0.602, 3.138], [0.0, 2.501, 3.138], [0.0, 0.602, 3.138], [-6.212, 2.501, 3.138], [-6.212, 0.602, 3.138], [0.0, 0.014, 4.931], [0.0, 3.089, 4.931], [-6.212, 0.014, 4.931], [-6.212, 3.089, 4.931], [-3.106, 0.014, 4.931], [-3.106, 3.089, 4.931], [-1.556, 2.499, 5.816], [-1.555, 0.602, 5.837], [-7.758, 2.498, 5.816], [-7.759, 0.601, 5.834], [-4.663, 2.502, 5.825], [-4.663, 0.603, 5.842], [-7.743, 4.979, 7.606], [-1.559, 4.983, 7.614], [-4.67, 4.987, 7.621], [-1.561, 3.083, 7.629], [-7.741, 3.083, 7.628], [-4.676, 3.089, 7.642], [-9.305, 2.48, 8.46], [-9.297, 0.592, 8.489], [-3.122, 0.604, 8.526], [-3.122, 2.498, 8.5], [-6.212, 0.592, 8.57], [-6.21, 2.491, 8.548], [-9.26, 4.959, 10.24], [-9.291, 3.072, 10.257], [-3.149, 5.0, 10.301], [-3.14, 3.112, 10.326], [-6.201, 4.987, 10.36], [-6.212, 3.089, 10.411], [-1.526, 0.606, 11.035], [-1.543, 2.506, 11.108], [-7.799, 2.464, 11.256], [-4.668, 0.635, 11.273], [-7.761, 0.564, 11.276], [-4.643, 2.527, 11.302], [-1.356, 0.154, 12.784], [-7.648, 4.784, 13.084], [-4.842, 0.565, 13.224], [-0.141, 3.026, 13.65], [-2.691, 2.255, 13.695], [-7.207, 1.894, 14.645], [-4.963, 3.234, 14.788], [-2.75, 4.628, 14.929], [-0.294, 0.735, 15.042], [-0.306, 3.25, 16.271], [-4.99, 0.758, 16.153], [-2.644, 2.035, 16.342], [-7.282, 4.435, 16.073], [-4.956, 3.241, 17.548], [-0.295, 0.761, 17.653], [-2.624, 4.5, 17.648], [-7.28, 1.983, 17.484], [-2.643, 2.014, 19.018], [-7.269, 4.467, 18.803], [-4.953, 0.748, 18.957], [-0.304, 3.25, 18.96], [-7.275, 1.979, 20.164], [-2.654, 4.504, 20.384], [-4.958, 3.23, 20.315], [-0.313, 0.768, 20.298], [-4.967, 0.712, 21.732], [-0.318, 3.28, 21.591], [-7.287, 4.478, 21.546], [-2.676, 2.016, 21.769]]}, "structure_relaxed_in_r2scan": {"lattice_angstrom": [[0.0, 4.974, 0.0], [-9.318, 0.0, 0.0], [0.75, -1.255, 37.847]], "species": ["Nb", "Al", "Nb", "Al", "Al", "Al", "Al", "Al", "Al", "Al", "N", "N", "Al", "Al", "N", "N", "Al", "N", "Al", "N", "Al", "Al", "N", "Al", "N", "N", "Al", "N", "N", "N", "Al", "Al", "Al", "Al", "N", "Al", "N", "Al", "N", "Al", "N", "Al", "N", "Al", "N", "Al", "N", "Al", "N", "Al", "N", "Al", "N", "Al", "N", "Al", "N", "Al", "N", "Al", "N", "Al", "N", "Al", "N", "Al", "N", "Al", "N", "Al", "N", "Al", "N", "Al", "N", "Al", "N", "Al", "N", "Al", "N", "Al", "N", "Al", "N", "Al", "N", "Al", "N", "Al", "N", "Al", "N", "Al", "Al", "Al", "N", "N", "N", "Al", "N", "N", "Al", "N", "Al", "Al", "N", "Al", "N", "Al", "N", "N", "Al", "Al", "N", "N", "Al", "Al", "Al", "Al", "Al", "Al", "Al", "Nb", "Al", "Nb", "Al", "Al", "Al", "Al", "Al", "Al", "Nb", "Nb", "Al", "Al", "Al", "Al", "Al", "Al", "Nb", "Nb", "Al", "Al", "Al", "Al"], "cartesian_positions_angstrom": [[-8.042, 3.196, -15.054], [-1.172, 2.122, -14.879], [-3.406, 0.746, -14.732], [-5.671, 4.395, -14.681], [-1.147, 4.743, -13.647], [-7.927, 0.51, -13.644], [-3.274, 3.039, -13.197], [-6.092, 2.269, -13.097], [-9.065, 2.694, -12.781], [-3.112, 5.032, -11.326], [-6.204, 3.078, -11.277], [-3.115, 3.139, -11.243], [-6.263, 4.987, -11.293], [-9.315, 5.012, -11.146], [-9.281, 3.1, -11.022], [-4.676, 0.614, -10.392], [-4.653, 2.515, -10.372], [-1.593, 0.633, -10.323], [-1.596, 2.523, -10.315], [-7.749, 0.596, -10.245], [-7.696, 2.483, -10.251], [-4.663, 4.992, -8.571], [-4.662, 3.089, -8.554], [-1.574, 4.995, -8.526], [-1.568, 3.099, -8.514], [-7.742, 3.087, -8.475], [-7.756, 4.978, -8.478], [-3.124, 0.608, -7.635], [-0.014, 0.602, -7.62], [-6.193, 0.602, -7.617], [-3.118, 2.508, -7.632], [-0.006, 2.503, -7.626], [-6.19, 2.498, -7.611], [-6.205, 0.013, -5.828], [-6.206, 3.089, -5.82], [-3.111, 0.016, -5.839], [-3.109, 3.089, -5.831], [-0.004, 0.014, -5.829], [-0.001, 3.089, -5.826], [-7.765, 2.501, -4.931], [-7.765, 0.602, -4.931], [-4.659, 2.501, -4.931], [-4.659, 0.602, -4.931], [-1.553, 2.501, -4.931], [-1.553, 0.602, -4.931], [-4.659, 0.014, -3.138], [-4.659, 3.089, -3.138], [-1.553, 0.014, -3.138], [-1.553, 3.089, -3.138], [-7.765, 0.014, -3.138], [-7.765, 3.089, -3.138], [-6.212, 2.501, -2.242], [-6.212, 0.602, -2.242], [-3.106, 2.501, -2.242], [-3.106, 0.602, -2.242], [0.0, 2.501, -2.242], [0.0, 0.602, -2.242], [-3.106, 0.014, -0.448], [-3.106, 3.089, -0.448], [0.0, 0.014, -0.448], [0.0, 3.089, -0.448], [-6.212, 0.014, -0.448], [-6.212, 3.089, -0.448], [-4.659, 2.501, 0.448], [-4.659, 0.602, 0.448], [-1.553, 2.501, 0.448], [-1.553, 0.602, 0.448], [-7.765, 2.501, 0.448], [-7.765, 0.602, 0.448], [-1.553, 0.014, 2.242], [-1.553, 3.089, 2.242], [-7.765, 0.014, 2.242], [-7.765, 3.089, 2.242], [-4.659, 0.014, 2.242], [-4.659, 3.089, 2.242], [-3.106, 2.501, 3.138], [-3.106, 0.602, 3.138], [0.0, 2.501, 3.138], [0.0, 0.602, 3.138], [-6.212, 2.501, 3.138], [-6.212, 0.602, 3.138], [0.0, 0.014, 4.931], [0.0, 3.089, 4.931], [-6.212, 0.014, 4.931], [-6.212, 3.089, 4.931], [-3.106, 0.014, 4.931], [-3.106, 3.089, 4.931], [-1.558, 2.501, 5.828], [-1.555, 0.602, 5.827], [-7.758, 2.5, 5.828], [-7.76, 0.602, 5.821], [-4.663, 2.504, 5.839], [-4.662, 0.603, 5.832], [-7.745, 4.987, 7.614], [-1.563, 4.991, 7.626], [-4.673, 4.995, 7.632], [-1.57, 3.09, 7.62], [-7.746, 3.09, 7.617], [-4.678, 3.095, 7.635], [-9.312, 2.494, 8.476], [-9.299, 0.603, 8.476], [-3.124, 0.613, 8.516], [-3.128, 2.51, 8.531], [-6.215, 0.605, 8.554], [-6.216, 2.508, 8.572], [-9.26, 4.977, 10.252], [-9.306, 3.088, 10.241], [-3.156, 5.012, 10.317], [-3.148, 3.121, 10.33], [-6.204, 5.005, 10.371], [-6.226, 3.104, 10.393], [-1.528, 0.62, 11.031], [-1.549, 2.528, 11.153], [-7.816, 2.508, 11.282], [-4.67, 0.654, 11.255], [-7.759, 0.601, 11.262], [-4.665, 2.547, 11.337], [-1.348, 0.136, 12.779], [-7.667, 4.781, 13.068], [-4.823, 0.548, 13.22], [-0.122, 2.988, 13.613], [-2.659, 2.24, 13.705], [-7.199, 1.884, 14.667], [-4.939, 3.208, 14.755], [-2.73, 4.605, 14.931], [-0.287, 0.719, 15.023], [-0.281, 3.228, 16.256], [-4.958, 0.734, 16.117], [-2.613, 2.018, 16.339], [-7.259, 4.408, 16.051], [-4.936, 3.222, 17.536], [-0.271, 0.746, 17.629], [-2.612, 4.487, 17.632], [-7.242, 1.954, 17.494], [-2.618, 2.003, 19.017], [-7.243, 4.441, 18.8], [-4.926, 0.725, 18.942], [-0.279, 3.235, 18.945], [-7.239, 1.942, 20.173], [-2.643, 4.5, 20.361], [-4.928, 3.204, 20.294], [-0.292, 0.754, 20.277], [-4.951, 0.688, 21.742], [-0.299, 3.265, 21.579], [-7.262, 4.441, 21.539], [-2.66, 1.996, 21.783]]}}], "notes_on_the_results": {"notes": ["the search could add or remove atoms at the chemical potentials given, as if from a reservoir, and the interface energy includes what that gained; had the two crystals been their only source, with pure elements left over, the same cells would give 2.56 J/m², or less if those elements reacted in turn"]}, "run_times": ["structure search with the learned potential PET-MAD (146 atoms): 638 s on 16 vCPUs (AMD EPYC).", "r²SCAN relaxation in our DFT code (146 atoms): 338 s on 16 vCPUs (Intel Xeon).", "r²SCAN single point in our DFT code (146 atoms): 298 s on 16 vCPUs (AMD EPYC)."]}